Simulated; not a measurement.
{"formula": "Na2ZrSb2Se6", "space_group": "C2/m", "property": "band gap", "method": {"name": "HSE06, without phonons or spin–orbit coupling, but for the values that name the coupling", "program": "dft", "known_error": "In our tests on 150 semiconductors to which it gave 1 to 4 eV, HSE06 missed the measured gap by 0.3 eV on average, and was up to about 1 eV too narrow in ionic ones."}, "notes": ["The change that spin–orbit coupling makes to the gap is from HSE06 made self-consistent with it.", "In our tests on 16 gaps under 4 eV, HSE06 with the coupling was 0.2 eV narrower than measured on average, and it can be 1 eV narrower in an ionic crystal.", "Coordinates of k are in the reciprocal axes of the conventional cell."], "values": {"band_gap_eV": 1.59, "gap_type": "indirect", "valence_top_at": "zone-boundary point k = (0.5, 0.5, 0)", "conduction_bottom_at": "zone-boundary point k = (0, 1, 0.5)", "least_direct_gap_eV": 1.72, "least_direct_gap_at": "zone-boundary point k = (0.5, 0.5, 0)", "band_gap_with_spin_orbit_eV": 1.54, "least_direct_gap_with_spin_orbit_eV": 1.66}, "structure": {"cell": {"a": 7.031, "b": 12.043, "c": 7.277, "beta": 109.63}, "sites": [["Na", "4g", 0, 0.1719, 0], ["Zr", "2c", 0, 0, 0.5], ["Sb", "4h", 0, 0.3307, 0.5], ["Se", "4i", 0.2352, 0, 0.2736], ["Se", "8j", 0.2394, 0.1595, 0.728]], "relaxed_in": "r²SCAN+rVV10", "starting_structure": "a calculated one from the Alexandria database"}, "ground_state": {"method": "r²SCAN+rVV10", "program": "dft", "energy_above_hull_meV_per_atom": 10, "band_gap_eV": 1.24, "band_gap_with_spin_orbit_eV": 1.19, "magnetic_order": "none"}, "run_times": {"this_property": ["HSE06 single point with band energies, 2 runs (11 atoms): 21 s (18 k-points, bands at 2 k-points) and 57 s (63 k-points, bands at 7 k-points) on 16 vCPUs (Intel Xeon).", "HSE06+SOC single point with band energies (11 atoms, 18 k-points, bands at 2 k-points): 1.8 min on 32 vCPUs (Intel Xeon).", "Together these used 79 vCPU-minutes."]}}